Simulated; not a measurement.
{"formula": "NaEuPS4", "space_group": "P2_1/m", "property": "band gap and magnetic moments under pressure", "method": {"name": "r²SCAN, from cells of slightly less and more volume with the shape and atoms relaxed, at 0 K", "program": "dft", "known_error": "In our tests of r²SCAN on nine mostly stiff crystals without moments, the gap's dE/d ln V was on average 1.0 eV from the measured one and its dE/dP 7 meV per GPa, though a soft crystal's error per GPa can be many times that, and those tests say nothing of a magnet's slopes."}, "notes": ["The remaining notes are on the crystal's structure and ground state.", "r²SCAN can make the volume of a compound of divalent Eu 5% too small.", "r²SCAN puts europium's filled 4f states too high, so the real gap may be much wider than r²SCAN's.", "r²SCAN can choose the wrong magnetic order, or give one to a crystal that really has none."], "caution": "Some of these results are doubtful; see the notes after them.", "structure": {"cell": {"a": 6.508, "b": 6.556, "c": 8.225, "beta": 104.73}, "sites": [["Na", "2e", 0.2309, 0.25, 0.0451], ["Eu", "2e", 0.2234, 0.25, 0.546], ["P", "2e", 0.7828, 0.25, 0.7059], ["S", "2e", 0.5763, 0.25, 0.853], ["S", "2e", 0.6377, 0.25, 0.4533], ["S", "4f", 0.0171, 0.5029, 0.2455]], "relaxed_in": "r²SCAN", "starting_structure": "a calculated one from the Open Quantum Materials Database"}, "values": {"gap_slope_with_pressure_meV_per_GPa": -68.3, "gap_slope_with_log_volume_eV": 1.24, "least_direct_gap_slope_with_log_volume_eV": 1.09, "log_moment_slope_with_log_volume": 0.0, "hydrostatic_bulk_modulus_GPa": 18.1}, "ground_state": {"method": "r²SCAN", "program": "dft", "energy_above_hull_meV_per_atom": 10, "band_gap_eV": 0.4, "magnetic_order": "ferromagnetic", "kind_of_order_is_decided_in_this_method": false}, "notes_on_the_results": {"notes": ["With 1% less and more volume (steps of 0.01 in ln V), and the shape and atoms relaxed, in the same magnetic order, the pressure changes by +0.18 and −0.18 GPa, which is a bulk modulus of 18.1 GPa. Each 1% of volume changes a by 0.23%, b by 0.21% and c by 0.43%, and the angles too.", "The r²SCAN gap changes by −13 meV when squeezed and by +12 meV when stretched, so dE/d ln V is 1.24 eV and dE/dP is −68.3 meV per GPa.", "The least direct gap changes by −10 meV when squeezed and by +11 meV when stretched, so its dE/d ln V is 1.09 eV and its dE/dP is −60.1 meV per GPa.", "The integral of the spin density's size, which is 1.02 μB per atom, changes by 0.00% when squeezed and by 0.00% when stretched, so d ln m/d ln V is 0.00. The net moment doesn't change.", "Its elastic constants didn't settle whether the structure is mechanically stable, and these results are for it with its symmetry kept.", "The remaining notes are on the crystal's structure and ground state.", "The crystal lies 10 meV per atom above another structure of this formula, one from our own calculations in space group Ama2.", "The magnetic order is undecided, since the lowest states are too close to rank with confidence."]}, "run_times": {"this_property": ["r²SCAN relaxation in a fixed cell, 9 runs (14 atoms, 120 k-points, spin-polarised): from 18 s (1 step) to 78 s (7 steps) on 16 vCPUs (Intel Xeon), summing to 7.8 min.", "r²SCAN single point with band energies, 3 runs (14 atoms, 120 k-points, spin-polarised): from 19 s to 53 s (both of those: bands at 50 k-points) on 16 vCPUs (Intel Xeon), summing to 1.7 min.", "Together these used 2.5 vCPU-hours."]}}